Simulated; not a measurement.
{"formula": "Ra2YPtO6", "space_group": "Fm-3m", "property": "relaxed structure and formation energy", "method": {"name": "r²SCAN", "program": "our DFT code", "known_error": "On oxides and halides in our tests, it missed measured formation enthalpies by 0.07 eV per atom and volumes by 1% on average."}, "notes": ["A learned potential took the relaxation's first steps, and DFT finished it. No distortion of lower symmetry was looked for, except any that an order of spins or orbitals brings, so the crystal may be unstable against one.", "The values with spin–orbit coupling rest on a further run, with no atom moved and the spins started along c. All the others leave it out. In our tests on six compounds, our DFT code and VASP differed by 0.01 eV per atom on average in the coupling's effect on the formation energy.", "The hull is built from a list of measured and predicted phases of these elements, in the same method. Most of those were relaxed by a learned potential and then loosely by DFT, which in a few left the potential's cell as it was.", "In our tests the cohesive energies of 22 transition metals missed by 0.4 eV per atom on average, and a compound carries its elements' errors in proportion.", "The states at the Fermi level are averaged over about 0.1 eV.", "The formation energy is relative to bcc Ra, hcp Y (ferromagnetic in r²SCAN, unlike the real metal; the moments lower that metal by about 40 meV per Y atom), fcc Pt and O₂ molecules.", "Our list of phases has no other structure of this formula, so none was compared.", "Nearly all the compounds of Ra from which the hull is built are copies of like elements' compounds, so a missing competing phase is likelier than usual.", "Radium has no stable isotope, so this crystal is radioactive.", "Without a U, r²SCAN can turn an insulating oxide or halide with moments into a metal.", "The magnetic orders were compared without spin–orbit coupling, which is strong on Pt, and can change which is lowest.", "r²SCAN can give a metal moments that are too large, or that the real one lacks, and can choose the wrong order."], "caution": "Some of these results are doubtful; see the notes after them.", "structure": {"cell": {"a": 8.452}, "sites": [["Ra", "8c", 0.25, 0.25, 0.25], ["Y", "4a", 0, 0, 0], ["Pt", "4b", 0.5, 0.5, 0.5], ["O", "24e", 0.2639, 0, 0]], "relaxed_in": "r²SCAN", "before_relaxation": {"source": "a guess, made by putting other elements into another crystal's structure, with its cell estimated from like compounds, by learned potentials and a fit to DFT's volumes", "space_group": "Fm-3m", "cell": {"a": 8.502}, "sites": [["Ra", "8c", 0.25, 0.25, 0.25], ["Y", "4a", 0, 0, 0], ["Pt", "4b", 0.5, 0.5, 0.5], ["O", "24e", 0.2628, 0, 0]]}}, "values": {"formation_energy_eV_per_atom": -2.436, "energy_above_hull_meV_per_atom": 0, "cohesive_energy_eV_per_atom": 5.41, "band_gap_eV": 0.0, "states_at_fermi_level_per_eV_per_atom": 0.54, "unenhanced_sommerfeld_coefficient_mJ_per_K2_per_mol_of_atoms": 1.28, "density_g_per_cm3": 9.15, "volume_Å3_per_atom": 15.09, "magnetic_order": "ferromagnetic", "kind_of_order_is_decided_in_this_method": true, "net_moment_μB_per_formula_unit": 1.0, "formation_energy_with_spin_orbit_eV_per_atom": -2.453, "band_gap_with_spin_orbit_eV": 0.0, "states_at_fermi_level_with_spin_orbit_per_eV_per_atom": 0.51, "dimensions_of_bonding": 3, "is_polar": false, "nearest_neighbours_Å": {"Pt–O": 2.0, "Y–O": 2.23, "Ra–O": 2.99}, "neighbours": {"Ra": "12 O at 2.99 Å [RaO₁₂ cuboctahedron]", "Y": "6 O at 2.23 Å [YO₆ octahedron]", "Pt": "6 O at 2.00 Å [PtO₆ octahedron]", "O": "1 Pt at 2.00 Å, 1 Y at 2.23 Å and 4 Ra at 2.99 Å"}, "shortest_distances_of_other_pairs_Å": {"Ra–Y": 3.66, "Ra–Pt": 3.66}, "lowest_mixture_of_other_formulas": [{"formula": "RaPtO3", "space_group": "P6_3mc", "share_of_atoms": 0.333, "formation_energy_eV_per_atom": -1.671, "structure_is_by_analogy": true}, {"formula": "Ra5Pt2O9", "space_group": "P321", "share_of_atoms": 0.267, "formation_energy_eV_per_atom": -2.054, "structure_is_by_analogy": true}, {"formula": "Y2O3", "space_group": "Ia-3", "share_of_atoms": 0.25, "formation_energy_eV_per_atom": -3.871, "structure_is_from": "the Materials Project"}, {"formula": "RaO2", "space_group": "I4/mmm", "share_of_atoms": 0.15, "formation_energy_eV_per_atom": -1.966, "structure_is_by_analogy": true}], "energy_above_that_mixture_meV_per_atom": -68}, "notes_on_the_results": {"notes": ["Through its 12 O, Ra shares faces with 6 Ra, 4 Y and 4 Pt, and corners with 12 Ra. Through its 6 O, Y shares faces with 8 Ra, and corners with 6 Pt. Through its 6 O, Pt shares faces with 8 Ra, and corners with 6 Y.", "The relaxed crystal is itself among the listed phases, one built by analogy with a form of Ba₂CePtO₆.", "The Pt ions lie on a symmetry axis and, by a rough count from the net moment, may have their d level partly filled. Uniform strains that split it led to no clearly lower state, but no run started from a Jahn–Teller distortion that alternates from ion to ion. So r²SCAN could have missed a gap that needs such a distortion, or an order of the orbitals or charges.", "Spin–orbit coupling takes its largest spin moment from 0.32 to 0.19 μB."]}, "run_times": {"relaxation_and_ground_state": ["The learned potential PET-MAD, first guess at the structure, which DFT may not use (10 atoms): 16 s on 4 vCPUs (Intel Xeon).", "Our DFT code, r²SCAN single point, 13 runs: from 7 s (10 atoms, 5×5×5 k-mesh, light settings) to 69 s (20 atoms, 64 k-points, spin-polarised, light settings) on 4 vCPUs (Intel Xeon), summing to 7.2 min.", "Our DFT code, r²SCAN single point, 3 runs (spin-polarised): from 24 s (40 atoms, 64 k-points, light settings) to 52 s (40 atoms, 256 k-points) on 16 vCPUs, summing to 2.0 min.", "Our DFT code, r²SCAN relaxation (10 atoms, 7×7×7 k-mesh, spin-polarised, 5 steps): 16 s on 16 vCPUs (AMD EPYC).", "Our DFT code, r²SCAN single point with band energies, 2 runs (10 atoms, 1,024 k-points, spin-polarised): 8 s (bands at 12 k-points) and 11 s (bands at 68 k-points) on 16 vCPUs (AMD EPYC).", "Our DFT code, r²SCAN single point with density of states (10 atoms, 5×5×5 k-mesh, 10×10×10 k-mesh for the density of states, spin-polarised): 33 s on 4 vCPUs (Intel Xeon).", "Our DFT code, r²SCAN+SOC single point with density of states (10 atoms, 5×5×5 k-mesh, 10×10×10 k-mesh for the density of states): 2.4 min on 16 vCPUs (Intel Xeon).", "Together these used 1.9 vCPU-hours."]}}